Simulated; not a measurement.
{"material": "amorphous SiO₂/largely crystalline HfO₂ with an oxide layer of In, at 10.9×10¹⁴ cations/cm²", "family": "thinner and thicker dipole layers between amorphous silica and largely crystalline hafnia", "design": {"dopant": "In", "codopant": null, "share": 50, "cations": 12}, "added_cations_1e14_per_cm2": {"In": 10.88}, "method": "Learned potentials made this structure. NEP89 quenched the two films, and PET-MAD relaxed them, and then, with every mass set to 25 u, melted the middle of the stack at 5000 K, held it at 3200 K for 4.5 ps, cooled it to 1400 K in 9 ps and then to 100 K, and relaxed it. r²SCAN at 500 eV (PAW, Γ point, dipole correction) then relaxed it for up to 12 steps, towards 0.12 eV/Å. Atoms tagged 0 stayed where the potentials put them, and those tagged 2 moved as one body. The undoped stacks' and crystalline oxides' values were calculated beforehand in the DFT code, with the same PAW files. A threshold shift is the vacuum step of a blank, which is the same stack with a layer of HfO₂, less this stack's. The blank's layer has as many cations as this one. What HSE06 adds to the blank is taken from a blank with eight. No cell was tested for whether bonds still join the silica to the hafnia.", "check_against_measurements": "At this dose the method failed its check. With La, Al and Y, mean shifts from the blank were 0.37 V off, where predicting no shift gives 0.29, though the three came out in the measured order. From the stack with no layer, which wasn't the check's zero, they were 0.20 V off. The measured values were interpolated or scaled from other doses, and the other elements and quantities are unchecked at this one. No measured shift was compared for In.", "limits": "There is no silicon channel, gate metal or fixed charge, and the layer was put at the interface by hand. The potentials have no explicit long-range electrostatics. PET-MAD's energies favour large dipoles more than r²SCAN's do, so it probably exaggerates differences between layers. The slab's free faces can set its gap. The melt's height is fixed by an assumed volume for each oxide, which the added thickness mostly repeats.", "note": "This is one small glass. Its step scatters from glass to glass by 0.6 to 1.2 V, depending on the layer, so only the mean of many is a prediction. A state's shares are as the DFT code divides it among the atoms, and another division would give other shares.", "zero_of_the_shifts": "The blank only adds HfO₂ to HfO₂, which should shift nothing, yet its vacuum step lies 0.41 ± 0.05 V from that of the stack with no layer, for an unknown cause. So the zero of these shifts is unsure by about that much, and those from the blank were mostly more negative than the measured ones. This layer's mean shift is negative from the blank and positive from the stack with no layer, so the calculation doesn't show which way it moves a threshold.", "threshold_shift_of_all_cells_V": {"mean": -0.212, "standard_error": 0.07, "cells": 126, "mean_from_the_stack_with_no_layer": 0.197}, "r2SCAN": {"vacuum_step_hafnia_less_silica_eV": -2.952, "slab_gap_eV": 2.577, "highest_filled_state_shares": {"O": 0.95, "Si": 0.03, "Hf": 0.0, "In": 0.02}, "lowest_empty_state_shares": {"O": 0.56, "Si": 0.02, "Hf": 0.09, "In": 0.33}, "threshold_shift_V": 1.142, "largest_force_left_eV_per_angstrom": 0.081, "dopants": {"In": {"effective_coordination_number": 4.5, "oxygen_bond_angstrom": 2.106, "share_of_its_oxygens_on_Si": 0.41, "share_of_its_oxygens_on_Hf": 0.66}}, "Si_O_Si_bridges": 37, "oxygens_on_one_Si": 22, "O_O_bonds": 0}, "structure_from_the_learned_potentials": {"cell_angstrom": [10.5, 10.5, 30.0], "elements": "O Si Si Si O O O Si O O O Si Si O Si O Si Si Si O Si O O Si O O O Si Si O O O O O Si O O Si O O Si O O O O Si O O Si O O O O Si O Si O O O Si Si O O Si O O O O O O O O Hf O O Hf O O O O Hf O O Hf Hf O Hf O O O Hf O Hf O O O O O Hf O Hf O O O Hf O O Hf O O Hf Hf O O Hf O O O O Hf Hf O O O O Hf O Hf O O Hf O O O Hf O O O Hf O Hf O O Hf O In In In O O O In In O O O O In O O O In In In O O In In O O O O In O", "tags": "111000111110010001101110010110011100010110000011001010110000011100100001212122111212211222111112212121112212111121222211221111222212112222221121111111111111111111111111111111", "positions_angstrom": [[3.407, 2.758, 12.215], [4.133, 4.035, 11.436], [6.637, 7.078, 9.056], [1.159, 3.825, 5.886], [6.919, 7.622, 5.901], [6.469, 1.469, 6.123], [10.377, 4.314, 9.921], [0.028, 4.678, 11.502], [6.09, 9.051, 12.666], [9.807, 0.705, 10.059], [8.746, 7.288, 14.395], [8.874, 3.632, 6.211], [10.361, 4.846, 8.386], [5.822, 9.799, 15.831], [3.841, 4.795, 5.69], [1.033, 4.197, 7.472], [7.846, 0.888, 6.8], [8.185, 0.91, 9.926], [3.245, 9.612, 10.09], [4.77, 3.497, 5.29], [8.878, 3.292, 13.43], [0.966, 3.627, 12.276], [5.055, 0.762, 13.585], [8.081, 8.376, 6.785], [1.217, 0.791, 8.122], [0.467, 6.217, 11.84], [1.856, 8.238, 7.303], [4.706, 9.981, 12.678], [0.529, 10.467, 9.327], [8.982, 2.022, 6.504], [10.392, 9.069, 8.755], [4.05, 3.85, 9.798], [3.045, 8.042, 10.387], [5.754, 4.245, 18.546], [2.26, 1.358, 7.02], [3.602, 4.779, 7.289], [3.718, 9.927, 8.513], [6.965, 8.819, 11.276], [2.317, 4.683, 5.097], [7.808, 2.356, 10.394], [2.128, 2.937, 13.175], [7.567, 8.204, 8.345], [1.594, 2.268, 5.871], [10.159, 4.002, 5.26], [4.715, 6.122, 5.368], [6.066, 3.047, 6.174], [8.258, 7.938, 11.525], [4.291, 10.31, 11.137], [0.318, 7.854, 7.779], [0.245, 6.421, 8.552], [0.506, 9.328, 13.214], [8.157, 9.908, 6.244], [7.953, 3.464, 19.889], [4.162, 3.597, 8.231], [8.976, 4.348, 12.093], [4.346, 5.064, 18.37], [7.372, 3.883, 5.649], [3.384, 2.216, 7.832], [7.768, 0.681, 8.386], [3.17, 9.232, 7.137], [5.41, 7.195, 6.378], [3.261, 5.272, 11.907], [7.476, 5.825, 9.565], [8.137, 7.519, 17.951], [5.585, 6.609, 7.893], [2.811, 0.039, 6.243], [1.634, 1.551, 13.945], [9.612, 7.793, 6.658], [8.996, 4.578, 7.534], [4.389, 8.449, 6.446], [5.712, 3.369, 7.745], [5.658, 4.161, 11.861], [4.199, 0.031, 24.474], [6.391, 5.381, 21.313], [5.672, 0.032, 23.089], [4.412, 10.196, 17.187], [2.907, 8.788, 24.846], [8.192, 7.03, 22.895], [0.432, 10.101, 18.605], [0.594, 3.485, 19.64], [10.299, 0.483, 14.183], [8.195, 3.531, 22.896], [8.29, 0.019, 14.731], [4.2, 3.531, 24.477], [6.784, 5.284, 23.381], [9.58, 1.34, 20.891], [0.264, 5.171, 18.446], [5.667, 7.032, 23.087], [0.1, 1.781, 24.897], [0.1, 8.782, 24.9], [2.305, 5.464, 15.73], [8.091, 1.016, 18.645], [2.678, 7.121, 20.643], [2.679, 10.473, 19.866], [2.072, 5.292, 21.299], [2.946, 0.032, 22.889], [5.347, 8.78, 24.902], [1.369, 8.582, 21.255], [9.452, 3.531, 24.477], [6.794, 8.964, 21.286], [1.533, 5.286, 23.375], [1.513, 1.764, 21.343], [1.762, 10.272, 10.355], [3.012, 8.787, 16.78], [1.537, 1.783, 23.374], [0.416, 7.034, 23.084], [9.102, 4.487, 17.517], [6.787, 1.781, 23.382], [9.874, 5.406, 20.615], [4.208, 2.249, 20.741], [2.496, 3.382, 20.662], [7.935, 0.189, 20.501], [5.672, 3.532, 23.09], [8.297, 9.0, 17.286], [1.536, 8.784, 23.373], [0.421, 0.033, 23.084], [0.098, 5.283, 24.9], [5.345, 5.283, 24.903], [9.426, 9.287, 20.686], [4.357, 0.105, 20.731], [9.449, 7.032, 24.477], [8.198, 0.025, 22.897], [6.655, 1.537, 21.29], [3.386, 1.223, 16.68], [4.227, 8.44, 20.953], [9.532, 3.387, 20.967], [2.944, 3.534, 22.893], [9.454, 0.029, 24.476], [8.158, 5.284, 24.851], [8.161, 1.784, 24.852], [0.748, 10.467, 20.541], [2.904, 5.288, 24.846], [0.429, 9.494, 15.867], [9.559, 1.875, 13.051], [6.785, 8.782, 23.38], [2.94, 7.041, 22.891], [0.419, 3.534, 23.085], [2.908, 1.784, 24.846], [4.196, 7.033, 24.475], [5.348, 1.781, 24.903], [5.873, 7.235, 20.654], [4.374, 6.342, 19.479], [8.158, 8.781, 24.853], [6.634, 1.268, 14.696], [5.993, 7.956, 10.277], [1.019, 8.328, 17.593], [2.114, 8.886, 14.767], [2.7, 7.136, 12.147], [5.276, 10.358, 19.012], [0.618, 6.418, 16.511], [3.209, 4.106, 18.986], [9.449, 0.232, 17.287], [1.765, 2.282, 16.134], [9.602, 7.107, 18.549], [7.13, 7.41, 19.188], [2.196, 6.854, 14.24], [7.55, 6.706, 16.665], [9.496, 7.319, 20.941], [7.371, 2.9, 13.834], [6.523, 2.077, 16.438], [2.435, 3.829, 14.553], [7.242, 4.208, 10.67], [9.163, 5.695, 15.703], [7.549, 3.091, 17.844], [9.667, 4.135, 14.553], [3.921, 5.568, 16.891], [7.447, 8.6, 15.312], [5.94, 3.446, 20.57], [3.531, 9.005, 13.282], [10.302, 1.579, 16.0], [1.394, 4.124, 17.024], [7.383, 10.298, 10.788], [9.822, 7.722, 12.692], [1.608, 6.822, 18.987]]}, "structure_after_r2SCAN": {"cell_angstrom": [10.5, 10.5, 30.0], "elements": "O Si Si Si O O O Si O O O Si Si O Si O Si Si Si O Si O O Si O O O Si Si O O O O O Si O O Si O O Si O O O O Si O O Si O O O O Si O Si O O O Si Si O O Si O O O O O O O O Hf O O Hf O O O O Hf O O Hf Hf O Hf O O O Hf O Hf O O O O O Hf O Hf O O O Hf O O Hf O O Hf Hf O O Hf O O O O Hf Hf O O O O Hf O Hf O O Hf O O O Hf O O O Hf O Hf O O Hf O In In In O O O In In O O O O In O O O In In In O O In In O O O O In O", "tags": "111000111110010001101110010110011100010110000011001010110000011100100001212122111212211222111112212121112212111121222211221111222212112222221121111111111111111111111111111111", "positions_angstrom": [[3.363, 2.686, 12.112], [4.15, 3.978, 11.429], [6.635, 7.079, 9.043], [1.159, 3.825, 5.886], [6.919, 7.622, 5.901], [6.469, 1.469, 6.123], [10.336, 4.263, 9.886], [-0.028, 4.63, 11.451], [6.119, 9.033, 12.683], [9.814, 0.693, 10.065], [8.664, 7.332, 14.292], [8.874, 3.632, 6.211], [10.361, 4.846, 8.386], [5.645, 9.801, 15.66], [3.841, 4.795, 5.69], [1.033, 4.197, 7.472], [7.846, 0.888, 6.8], [8.193, 0.878, 9.922], [3.233, 9.575, 10.057], [4.77, 3.497, 5.29], [8.835, 3.299, 13.359], [0.922, 3.562, 12.176], [4.993, 0.78, 13.46], [8.081, 8.376, 6.785], [1.217, 0.791, 8.122], [0.453, 6.158, 11.771], [1.856, 8.238, 7.303], [4.698, 9.941, 12.627], [0.536, 10.462, 9.321], [8.982, 2.022, 6.504], [10.392, 9.069, 8.755], [4.048, 3.895, 9.79], [3.016, 7.998, 10.311], [5.588, 4.255, 18.314], [2.26, 1.358, 7.02], [3.602, 4.779, 7.289], [3.718, 9.927, 8.513], [6.969, 8.784, 11.254], [2.317, 4.683, 5.097], [7.797, 2.3, 10.454], [2.077, 2.849, 13.057], [7.567, 8.204, 8.345], [1.594, 2.268, 5.871], [10.159, 4.002, 5.26], [4.715, 6.122, 5.368], [6.066, 3.047, 6.174], [8.245, 7.879, 11.472], [4.322, 10.234, 11.082], [0.318, 7.854, 7.779], [0.245, 6.421, 8.552], [0.465, 9.324, 13.049], [8.157, 9.908, 6.244], [7.748, 3.42, 19.683], [4.162, 3.597, 8.231], [8.92, 4.351, 12.031], [4.184, 5.071, 18.14], [7.372, 3.883, 5.649], [3.384, 2.216, 7.832], [7.768, 0.681, 8.386], [3.17, 9.232, 7.137], [5.41, 7.195, 6.378], [3.354, 5.229, 12.006], [7.474, 5.827, 9.558], [7.943, 7.458, 17.723], [5.585, 6.609, 7.893], [2.811, 0.039, 6.243], [1.563, 1.46, 13.806], [9.612, 7.793, 6.658], [8.996, 4.578, 7.534], [4.389, 8.449, 6.446], [5.712, 3.369, 7.745], [5.685, 4.019, 11.83], [3.984, -0.018, 24.232], [6.119, 5.323, 21.083], [5.456, -0.016, 22.847], [4.277, 10.192, 17.046], [2.691, 8.74, 24.604], [7.976, 6.982, 22.652], [0.221, 10.069, 18.362], [0.411, 3.448, 19.425], [10.216, 0.46, 14.032], [7.98, 3.483, 22.653], [8.189, 0.04, 14.717], [3.984, 3.483, 24.234], [6.568, 5.236, 23.138], [9.366, 1.303, 20.642], [0.108, 5.144, 18.23], [5.451, 6.984, 22.844], [-0.115, 1.732, 24.655], [-0.116, 8.734, 24.657], [2.14, 5.419, 15.513], [7.931, 1.006, 18.384], [2.458, 7.098, 20.418], [2.512, 10.421, 19.622], [1.861, 5.256, 21.065], [2.731, -0.016, 22.646], [5.132, 8.732, 24.66], [1.183, 8.563, 21.02], [9.236, 3.483, 24.235], [6.587, 8.916, 21.048], [1.318, 5.237, 23.132], [1.31, 1.712, 21.104], [1.768, 10.25, 10.354], [2.864, 8.808, 16.62], [1.321, 1.735, 23.131], [0.2, 6.986, 22.842], [8.936, 4.471, 17.32], [6.571, 1.733, 23.14], [9.648, 5.371, 20.36], [3.996, 2.188, 20.52], [2.291, 3.342, 20.43], [7.72, 0.157, 20.213], [5.456, 3.484, 22.847], [7.992, 8.96, 17.127], [1.32, 8.736, 23.13], [0.205, -0.015, 22.841], [-0.117, 5.234, 24.657], [5.129, 5.234, 24.66], [9.207, 9.249, 20.415], [4.168, 0.047, 20.541], [9.234, 6.984, 24.234], [7.982, -0.023, 22.654], [6.441, 1.485, 21.05], [3.264, 1.224, 16.569], [4.024, 8.395, 20.773], [9.333, 3.343, 20.741], [2.729, 3.486, 22.65], [9.239, -0.019, 24.233], [7.942, 5.236, 24.608], [7.945, 1.736, 24.609], [0.546, 10.419, 20.277], [2.689, 5.239, 24.603], [0.269, 9.45, 15.662], [9.452, 1.865, 12.942], [6.57, 8.734, 23.137], [2.724, 6.993, 22.648], [0.204, 3.486, 22.842], [2.692, 1.736, 24.603], [3.981, 6.985, 24.232], [5.133, 1.733, 24.66], [5.654, 7.19, 20.438], [4.205, 6.385, 19.206], [7.942, 8.733, 24.61], [6.532, 1.292, 14.598], [5.971, 7.939, 10.274], [0.854, 8.295, 17.366], [2.035, 8.908, 14.598], [2.649, 7.061, 12.029], [5.184, 10.287, 18.876], [0.469, 6.374, 16.296], [3.07, 4.125, 18.816], [9.228, 0.152, 16.999], [1.636, 2.254, 16.011], [9.451, 7.093, 18.249], [7.121, 7.253, 19.109], [2.039, 6.865, 14.086], [7.31, 6.64, 16.475], [9.074, 7.264, 20.562], [7.352, 2.96, 13.884], [6.263, 2.05, 16.334], [2.366, 3.739, 14.431], [7.194, 4.151, 10.534], [8.995, 5.686, 15.525], [7.393, 3.085, 17.632], [9.703, 4.147, 14.433], [3.752, 5.568, 16.667], [7.218, 8.58, 15.068], [5.718, 3.386, 20.303], [3.544, 8.948, 13.218], [10.197, 1.555, 15.836], [1.263, 4.104, 16.863], [7.398, 10.264, 10.796], [9.822, 7.673, 12.616], [1.433, 6.79, 18.758]]}, "run_times": ["melt and quench of 2 cells with the learned potential PET-MAD, 64 runs (174 atoms): 3,226 to 5,689 s each on 4 vCPUs (AMD EPYC, Intel Xeon).", "r²SCAN relaxation, 127 runs (174 atoms): 132 to 1,174 s each on 16 vCPUs (AMD EPYC, Intel Xeon).", "HSE06 single point, 4 runs (174 atoms): 539 to 1,012 s each on 16 vCPUs (AMD EPYC, Intel Xeon)."]}